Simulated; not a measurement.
{"subject": "A step of wet etching: the Si–H bond of Si(SiH₃)(PH₂)(OH)–H, attacked in water by HF, with 3 further water molecules", "context": "The cluster is a free molecule that stands for one site of silicon with phosphorus, with no lattice to hold it. The etchant is met in dilute HF. Clusters and etchants are crossed systematically, so this needn't be a workable etch, and one step's rate isn't a film's etch rate.", "cluster_smiles": "O[Si:1]([SiH3])(P)[H:2]", "etchant_smiles": "[FH:3]", "numbered_atoms": "1 is the centre, 2 leaves it, and 3 or an atom like it attacks. Protons on N, O, S and halogens are free to move, so the names are of the starting forms.", "total_charge": 0, "method": {"search": "A learned potential (OrbMol-v2), with a correction for the solvent that we fitted to DFT, searched at random for the complexes, intermediates and saddles, with protons passing directly or by way of the other molecules. It kept only paths on which the named etchant breaks the named bond, though a water may bind the centre too, and which leave the cluster's other bonds whole. So an attack by another of the molecules, on another bond or on a capping group may be faster. Most of that search ran on a quicker network that we taught to copy the potential, which then refined the lowest. All structures are closed shells, so no path by way of radicals, or of the solid's own electrons and holes, was searched.", "structures_and_vibrations": "B3LYP-D4 in PySCF, in a C-PCM continuum of water with SMD's radii (but at least 2 Å for metals), then converged the lowest candidates, followed each saddle downhill to both its ends by relaxations in short steps, and gave the vibrations, by differences of its forces. Its basis is def2-SVP on H to F, and def2-TZVP on heavier atoms without the main groups' f functions, with diffuse functions on N, chalcogens and halogens. Every structure, vibration and energy here is from DFT or beyond. ", "energies": "Final energies are single points by PySCF, in the def2-TZVPD basis with density fitting, in SMD's continuum of water at 25 °C, with SMD18's radii for Br and I and at least 2 Å for each metal. Elements past Kr have def2's scalar-relativistic core potentials, and there is no other relativity, no spin–orbit coupling and no counterpoise correction. The second continuum is C-PCM, with 1.2 times the van der Waals radii (1.32 Å for H, and at least 2.4 Å for metals) and no surface tensions. The values in a vacuum are on the same structures. There most ions with two or more negative charges don't bind their last electrons, which only the basis holds in. CCSD(T) is a composite estimate of its basis limit in a vacuum, with ωB97M-V's solvation energy added: Hartree–Fock in quadruple zeta, MP2's correlation extrapolated from triple and quadruple zeta (both by PySCF), and Psi4's DLPNO-CCSD(T) less its local MP2 in triple zeta, with its normal cut-offs, but for a tight one on pairs and looser ones on triples. The bases are jun-cc-pV(n+d)Z for H, B to F and Al to Cl, cc-pwCVnZ for the d block, and aug-cc-pwCVnZ less its highest diffuse shell for the heavier p block, with core potentials from Cu on. The d block's outer cores and the heavier p block's d shells are correlated, and other cores are frozen. On 14 small reactions of ours, the local approximation was 0.014 eV (0.6% of their mean size) from canonical CCSD(T) on average, and at most 0.04 eV (3%), and bound every complex a little too weakly.", "charges_and_bond_orders": "Charges, Wiberg's bond orders (both in intrinsic atomic orbitals) and frontier levels are ωB97M-V's in SMD. Atoms are numbered by their lines in that point's own structure, and angles are in degrees.", "free_energies": "A free energy adds to each method's energy the zero-point and thermal terms of a rigid rotor and harmonic oscillator, with Grimme's free-rotor entropy for soft modes, at 1 mol/L. Each state is the lowest arrangement that was found for it, with no symmetry number or entropy of conformers, so values are for one bond. Changes of conformer and of hydrogen bonds, the moves of protons away from an intermediate's centre or within the reactants' and products' complexes, and a metal's uptake of water are all taken to be fast.", "barriers_and_rates": "The barrier is the largest rise in free energy along the path, from the separate reactants, their complex, or any intermediate that is reached before that rise's top. B3LYP-D4, with estimated thermal terms, judges which minima off the path are so reached. But where such a minimum seemed deep enough to raise the barrier, and its way in lay within about 30 kJ/mol of that top, ωB97M-V at 25 °C settles it for all methods. Every method's barrier is along the path that is lowest by ωB97M-V, which needn't be its own lowest. Rates are Eyring's, with no tunnelling or recrossing. The continuum is that of pure water at 25 °C at every temperature, which is a rough stand-in for a hot or concentrated bath, and its own entropy is counted in the energy. Bringing molecules together costs a gas's entropy here, so a barrier from the separate reactants probably grows too fast with temperature, by roughly 15 kJ/mol in 100 K, and these rates give no reliable activation energy."}, "known_errors": "These calculations missed their check against measurements, in every method. On 31 measured rates of molecules in water, ωB97M-V's barriers are 13 kJ/mol (17%) off on average, which is over a hundredfold in rate. It orders 49 of 53 clearly different pairs of molecules' rates rightly, but its differences are about as far off as the measured ones are large. Against 19 etch rates of Si, Ge and their compounds, each taken as one site's barrier, it's 27 kJ/mol (30%) off, and orders only 16 of 21 clear pairs rightly, so it doesn't predict selectivities. Its 22 activation energies are 30 kJ/mol (51%) too low on average. No molecule tested an oxidation, fluoride's attack on Si, or any bond of Si or Ge but Si–O, and nothing tested HfO₂, ZrO₂, a low-k film or any III–V compound but AlN. For Si–Si and Si–H bonds, ωB97M-V's barriers are 4 kJ/mol (5%) off on average against five etch rates of silicon, in baths with no oxidant. In our own tests, three new searches in place of the one, with an earlier and less thorough way of following them up, moved 102 barriers by 4 kJ/mol (6%) on average, 13 of them by over 10, and by at most 26. Converging and vibrating the structures again in a triple-zeta basis on every atom moved 21 smaller cases' barriers by 1.2 kJ/mol (1.4%) on average, and by at most 4. The forces leave out the grid's response. Adding it, on a finer grid, moved 34 structures' free energies by 0.3 kJ/mol on average (0.4% of a typical barrier), and by at most 3.", "separate_reactants": {"about": "The zero of every level is the cluster alone at 1 mol/L, and the etchant together with its waters at 1 mol/L, each in the continuum.", "cluster": {"centre": "Si2", "centre's_charge": 0.83, "centre's_neighbours": [{"atoms": "Si2–H6", "group": "H, which leaves", "length_ang": 1.489, "bond_order": 0.89, "charge": -0.17}, {"atoms": "Si2–O1", "group": "OH", "length_ang": 1.669, "bond_order": 0.74, "charge": -0.91, "hydrogen_bonds_accepted": 0, "angle_from_the_leaving_atom": 110}, {"atoms": "Si2–Si3", "group": "SiH₃", "length_ang": 2.346, "bond_order": 0.97, "charge": 0.37, "angle_from_the_leaving_atom": 111}, {"atoms": "Si2–P4", "group": "PH₂", "length_ang": 2.266, "bond_order": 0.98, "charge": -0.17, "angle_from_the_leaving_atom": 106}], "highest_filled_eV": -9.307, "lowest_empty_eV": 0.944}, "etchant_with_its_waters": {"molecules": "HF + 3 H₂O", "highest_filled_eV": -11.694}}, "mechanism": "associative: the centre takes a new group, and the bond breaks afterwards", "lowest_path_found": [{"point": "the reactants' complex", "molecules": "Si₂H₇PO + HF + 3 H₂O", "free_energy_at_25_C_kJ_per_mol": {"ωB97M-V": 25.4, "PBE0-D3(BJ)": 17.9, "r²SCAN-D4": 19.2, "LC-ωPBE-D3(BJ)": 23.7, "CCSD(T)": 26.6, "ωB97M-V in C-PCM": 24.3}, "energy_without_thermal_terms_by_ωB97M-V_kJ_per_mol": -27.3, "centre": "Si2", "centre's_charge": 0.83, "centre's_neighbours": [{"atoms": "Si2–H5", "group": "H, which leaves", "length_ang": 1.484, "bond_order": 0.92, "charge": -0.14}, {"atoms": "Si2–O1", "group": "OH", "length_ang": 1.665, "bond_order": 0.75, "charge": -0.9, "hydrogen_bonds_accepted": 1, "angle_from_the_leaving_atom": 106}, {"atoms": "Si2–Si3", "group": "SiH₃", "length_ang": 2.349, "bond_order": 0.95, "charge": 0.35, "angle_from_the_leaving_atom": 112}, {"atoms": "Si2–P4", "group": "PH₂", "length_ang": 2.276, "bond_order": 0.94, "charge": -0.17, "angle_from_the_leaving_atom": 107}]}, {"point": "saddle 1", "what": "Between the two ends of its descents, Si2–F6 forms, H20 moves from O9 to O8 and H22 moves from F6 to O9.", "unstable_mode_per_cm": "293i", "that_mode_mostly_changes": ["O8–H20", "O9–H20"], "free_energy_at_25_C_kJ_per_mol": {"ωB97M-V": 55.0, "PBE0-D3(BJ)": 53.1, "r²SCAN-D4": 46.5, "LC-ωPBE-D3(BJ)": 55.5, "CCSD(T)": 66.3, "ωB97M-V in C-PCM": 65.6}, "energy_without_thermal_terms_by_ωB97M-V_kJ_per_mol": -2.6, "note": "By ωB97M-V, with the thermal terms, it lies under a neighbouring minimum, and so is no barrier from that side.", "centre": "Si2", "centre's_charge": 0.98, "centre's_neighbours": [{"atoms": "Si2–H5", "group": "H, which leaves", "length_ang": 1.489, "bond_order": 0.87, "charge": -0.19}, {"atoms": "Si2–O1", "group": "OH", "length_ang": 1.706, "bond_order": 0.67, "charge": -0.88, "hydrogen_bonds_accepted": 1, "angle_from_the_leaving_atom": 120}, {"atoms": "Si2–Si3", "group": "SiH₃", "length_ang": 2.352, "bond_order": 0.92, "charge": 0.29, "angle_from_the_leaving_atom": 119}, {"atoms": "Si2–P4", "group": "PH₂", "length_ang": 2.387, "bond_order": 0.75, "charge": -0.31, "angle_from_the_leaving_atom": 92}, {"atoms": "Si2–F6", "group": "F", "length_ang": 1.893, "bond_order": 0.33, "charge": -0.64, "hydrogen_bonds_accepted": 1, "angle_from_the_leaving_atom": 86}], "other_changing_bonds": [{"atoms": "F6–H22", "length_ang": 1.511, "bond_order": 0.16}, {"atoms": "O8–H20", "length_ang": 1.269, "bond_order": 0.37}, {"atoms": "O9–H20", "length_ang": 1.156, "bond_order": 0.47}]}, {"point": "intermediate 1", "what": "an adduct", "molecules": "Si₂H₇POF⁻ + H₃O⁺ + 2 H₂O", "free_energy_at_25_C_kJ_per_mol": {"ωB97M-V": 55.3, "PBE0-D3(BJ)": 51.9, "r²SCAN-D4": 46.2, "LC-ωPBE-D3(BJ)": 57.2, "CCSD(T)": 62.3, "ωB97M-V in C-PCM": 61.6}, "energy_without_thermal_terms_by_ωB97M-V_kJ_per_mol": -10.1, "centre": "Si2", "centre's_charge": 0.95, "centre's_neighbours": [{"atoms": "Si2–H5", "group": "H, which leaves", "length_ang": 1.545, "bond_order": 0.77, "charge": -0.29}, {"atoms": "Si2–O1", "group": "OH", "length_ang": 1.737, "bond_order": 0.62, "charge": -0.84, "hydrogen_bonds_accepted": 1, "angle_from_the_leaving_atom": 91}, {"atoms": "Si2–Si3", "group": "SiH₃", "length_ang": 2.353, "bond_order": 0.92, "charge": 0.32, "angle_from_the_leaving_atom": 93}, {"atoms": "Si2–P4", "group": "PH₂", "length_ang": 2.285, "bond_order": 0.89, "charge": -0.19, "angle_from_the_leaving_atom": 92}, {"atoms": "Si2–F6", "group": "F", "length_ang": 1.804, "bond_order": 0.36, "charge": -0.65, "hydrogen_bonds_accepted": 1, "angle_from_the_leaving_atom": 175}]}, {"point": "saddle 2", "what": "Between the two ends of its descents, Si2–H5 breaks and H22 moves from O9 to H5.", "unstable_mode_per_cm": "924i", "that_mode_mostly_changes": ["O9–H22", "H5–H22"], "free_energy_at_25_C_kJ_per_mol": {"ωB97M-V": 67.0, "PBE0-D3(BJ)": 57.5, "r²SCAN-D4": 45.9, "LC-ωPBE-D3(BJ)": 68.3, "CCSD(T)": 75.0, "ωB97M-V in C-PCM": 69.6}, "energy_without_thermal_terms_by_ωB97M-V_kJ_per_mol": 20.6, "centre": "Si2", "centre's_charge": 1.13, "centre's_neighbours": [{"atoms": "Si2–H5", "group": "H, which leaves", "length_ang": 1.778, "bond_order": 0.35, "charge": -0.28}, {"atoms": "Si2–O1", "group": "OH", "length_ang": 1.691, "bond_order": 0.69, "charge": -0.87, "hydrogen_bonds_accepted": 1, "angle_from_the_leaving_atom": 86}, {"atoms": "Si2–Si3", "group": "SiH₃", "length_ang": 2.343, "bond_order": 0.91, "charge": 0.33, "angle_from_the_leaving_atom": 80}, {"atoms": "Si2–P4", "group": "PH₂", "length_ang": 2.274, "bond_order": 0.9, "charge": -0.18, "angle_from_the_leaving_atom": 84}, {"atoms": "Si2–F6", "group": "F", "length_ang": 1.703, "bond_order": 0.49, "charge": -0.64, "hydrogen_bonds_accepted": 0, "angle_from_the_leaving_atom": 180}], "other_changing_bonds": [{"atoms": "H5–H22", "length_ang": 1.014, "bond_order": 0.39}, {"atoms": "O9–H22", "length_ang": 1.228, "bond_order": 0.42}]}, {"point": "the products' complex", "molecules": "Si₂H₆POF + H₂ + 3 H₂O", "free_energy_at_25_C_kJ_per_mol": {"ωB97M-V": -77.1, "PBE0-D3(BJ)": -67.6, "r²SCAN-D4": -79.4, "LC-ωPBE-D3(BJ)": -70.2, "CCSD(T)": -77.7, "ωB97M-V in C-PCM": -80.7}, "energy_without_thermal_terms_by_ωB97M-V_kJ_per_mol": -103.2, "centre": "Si2", "centre's_charge": 1.24, "centre's_neighbours": [{"atoms": "Si2–H5", "group": "H₂, which leaves", "length_ang": 3.658, "bond_order": 0, "charge": -0.0}, {"atoms": "Si2–O1", "group": "OH", "length_ang": 1.635, "bond_order": 0.8, "charge": -0.9, "hydrogen_bonds_accepted": 1}, {"atoms": "Si2–Si3", "group": "SiH₃", "length_ang": 2.346, "bond_order": 0.93, "charge": 0.34}, {"atoms": "Si2–P4", "group": "PH₂", "length_ang": 2.258, "bond_order": 0.93, "charge": -0.17}, {"atoms": "Si2–F6", "group": "F", "length_ang": 1.639, "bond_order": 0.59, "charge": -0.6, "hydrogen_bonds_accepted": 0}]}], "barrier": {"at_25_C_kJ_per_mol": {"ωB97M-V": 67.0, "PBE0-D3(BJ)": 57.5, "r²SCAN-D4": 46.5, "LC-ωPBE-D3(BJ)": 68.3, "CCSD(T)": 75.0, "ωB97M-V in C-PCM": 69.6}, "range_over_the_methods_kJ_per_mol": 28.5, "that_range_as_percent_of_ωB97M-V's_barrier": 43, "by_ωB97M-V_it_runs": "from the separate reactants to saddle 2", "its_parts_by_ωB97M-V_kJ_per_mol": {"energy_in_a_vacuum": 8.2, "the_continuum": 12.4, "zero_point_energy": -3.1, "thermal_enthalpy": 0.4, "minus_T_times_entropy": 49.0}, "the_same_rise_by_the_structures'_B3LYP-D4_kJ_per_mol": 74.2}, "rates": [{"celsius": 25, "barrier_by_ωB97M-V_kJ_per_mol": 67.0, "log10_of_the_rate_per_second_with_1_mol_per_L_of_etchant": {"ωB97M-V": 1.1, "PBE0-D3(BJ)": 2.7, "r²SCAN-D4": 4.6, "LC-ωPBE-D3(BJ)": 0.8, "CCSD(T)": -0.3, "ωB97M-V in C-PCM": 0.6}, "log10_of_the_dilute_rate_constant_from_the_separate_reactants_by_ωB97M-V_L_per_mol_s": 1.1}, {"celsius": 80, "barrier_by_ωB97M-V_kJ_per_mol": 76.5, "log10_of_the_rate_per_second_with_1_mol_per_L_of_etchant": {"ωB97M-V": 1.6, "PBE0-D3(BJ)": 3.0, "r²SCAN-D4": 4.4, "LC-ωPBE-D3(BJ)": 1.4, "CCSD(T)": 0.4, "ωB97M-V in C-PCM": 1.2}}], "another_path": {"mechanism": "associative: the centre takes a new group, and the bond breaks afterwards", "points": ["the reactants' complex", {"point": "saddle 3", "what": "Between the two ends of its descents, Si2–F6 forms, H16 moves from F6 to O8, H17 moves from O7 to O1 and H20 moves from O8 to O7.", "unstable_mode_per_cm": "392i", "that_mode_mostly_changes": ["O7–H20", "O8–H20"], "free_energy_at_25_C_kJ_per_mol": {"ωB97M-V": 62.7, "PBE0-D3(BJ)": 61.9, "r²SCAN-D4": 52.7, "LC-ωPBE-D3(BJ)": 64.1, "CCSD(T)": 73.2, "ωB97M-V in C-PCM": 71.3}, "energy_without_thermal_terms_by_ωB97M-V_kJ_per_mol": 12.3, "centre": "Si2", "centre's_charge": 0.93, "centre's_neighbours": [{"atoms": "Si2–H5", "group": "H, which leaves", "length_ang": 1.535, "bond_order": 0.8, "charge": -0.28}, {"atoms": "Si2–O1", "group": "OH", "length_ang": 1.708, "bond_order": 0.67, "charge": -0.87, "hydrogen_bonds_accepted": 1, "angle_from_the_leaving_atom": 93}, {"atoms": "Si2–Si3", "group": "SiH₃", "length_ang": 2.353, "bond_order": 0.92, "charge": 0.31, "angle_from_the_leaving_atom": 99}, {"atoms": "Si2–P4", "group": "PH₂", "length_ang": 2.282, "bond_order": 0.91, "charge": -0.2, "angle_from_the_leaving_atom": 93}, {"atoms": "Si2–F6", "group": "F", "length_ang": 1.923, "bond_order": 0.29, "charge": -0.64, "hydrogen_bonds_accepted": 1, "angle_from_the_leaving_atom": 176}], "other_changing_bonds": [{"atoms": "O1–H17", "length_ang": 1.575, "bond_order": 0.16}, {"atoms": "F6–H16", "length_ang": 1.495, "bond_order": 0.16}, {"atoms": "O7–H20", "length_ang": 1.266, "bond_order": 0.37}, {"atoms": "O8–H20", "length_ang": 1.158, "bond_order": 0.47}], "other_imaginary_modes_counted_as_real_per_cm": ["107i"]}, {"point": "intermediate 2", "what": "an adduct", "molecules": "Si₂H₈POF + 3 H₂O", "free_energy_at_25_C_kJ_per_mol": {"ωB97M-V": 16.0, "PBE0-D3(BJ)": 22.3, "r²SCAN-D4": 23.7, "LC-ωPBE-D3(BJ)": 18.7, "CCSD(T)": 20.8, "ωB97M-V in C-PCM": 18.0}, "energy_without_thermal_terms_by_ωB97M-V_kJ_per_mol": -36.0, "centre": "Si2", "centre's_charge": 0.88, "centre's_neighbours": [{"atoms": "Si2–H5", "group": "H, which leaves", "length_ang": 1.478, "bond_order": 0.9, "charge": -0.16}, {"atoms": "Si2–O1", "group": "OH₂", "length_ang": 2.299, "bond_order": 0.21, "charge": -0.77, "hydrogen_bonds_accepted": 0, "angle_from_the_leaving_atom": 78}, {"atoms": "Si2–Si3", "group": "SiH₃", "length_ang": 2.345, "bond_order": 0.96, "charge": 0.36, "angle_from_the_leaving_atom": 118}, {"atoms": "Si2–P4", "group": "PH₂", "length_ang": 2.276, "bond_order": 0.95, "charge": -0.15, "angle_from_the_leaving_atom": 118}, {"atoms": "Si2–F6", "group": "F", "length_ang": 1.69, "bond_order": 0.51, "charge": -0.64, "hydrogen_bonds_accepted": 0, "angle_from_the_leaving_atom": 99}]}, {"point": "saddle 4", "what": "Between the two ends of its descents, Si2–H5 breaks, H19 moves from O1 to O8, H21 moves from O8 to O9 and H22 moves from O9 to H5.", "unstable_mode_per_cm": "879i", "that_mode_mostly_changes": ["H5–H22", "O9–H22"], "free_energy_at_25_C_kJ_per_mol": {"ωB97M-V": 71.6, "PBE0-D3(BJ)": 65.0, "r²SCAN-D4": 51.5, "LC-ωPBE-D3(BJ)": 73.2, "CCSD(T)": 80.5, "ωB97M-V in C-PCM": 78.3}, "energy_without_thermal_terms_by_ωB97M-V_kJ_per_mol": 28.3, "centre": "Si2", "centre's_charge": 1.11, "centre's_neighbours": [{"atoms": "Si2–H5", "group": "H, which leaves", "length_ang": 1.71, "bond_order": 0.42, "charge": -0.29}, {"atoms": "Si2–O1", "group": "OH", "length_ang": 1.687, "bond_order": 0.69, "charge": -0.89, "hydrogen_bonds_accepted": 1, "angle_from_the_leaving_atom": 87}, {"atoms": "Si2–Si3", "group": "SiH₃", "length_ang": 2.346, "bond_order": 0.9, "charge": 0.32, "angle_from_the_leaving_atom": 81}, {"atoms": "Si2–P4", "group": "PH₂", "length_ang": 2.279, "bond_order": 0.9, "charge": -0.2, "angle_from_the_leaving_atom": 86}, {"atoms": "Si2–F6", "group": "F", "length_ang": 1.718, "bond_order": 0.47, "charge": -0.65, "hydrogen_bonds_accepted": 0, "angle_from_the_leaving_atom": 179}], "other_changing_bonds": [{"atoms": "H5–H22", "length_ang": 1.062, "bond_order": 0.32}, {"atoms": "O8–H21", "length_ang": 1.538, "bond_order": 0.19}, {"atoms": "O9–H21", "length_ang": 1.031, "bond_order": 0.64}, {"atoms": "O9–H22", "length_ang": 1.167, "bond_order": 0.48}], "other_imaginary_modes_counted_as_real_per_cm": ["90i"]}, "the products' complex"], "barrier_at_25_C_kJ_per_mol": {"ωB97M-V": 71.6, "PBE0-D3(BJ)": 65.0, "r²SCAN-D4": 52.7, "LC-ωPBE-D3(BJ)": 73.2, "CCSD(T)": 80.5, "ωB97M-V in C-PCM": 78.3}}, "net_reaction": {"about": "That bond's reaction with the neutral reagent, between separate molecules in the continuum with no explicit water, each at 1 mol/L but for water, which is pure. Against eight measured equilibria, ωB97M-V's net reactions are 28 kJ/mol (109%) too favourable for the four in which HF replaces a borate's OH, and 6 (47%) off on average for the rest. Against the NBS tables (Wagman et al., J. Phys. Chem. Ref. Data 11, Suppl. 2, 1982), ωB97M-V in SMD hydrates a lone HF 14 kJ/mol (43%) too weakly, and a water 4 kJ/mol (16%) too strongly, which by itself makes the side with HF too high.", "smiles": "F + O[SiH]([SiH3])P >> O[Si](F)([SiH3])P + [H][H]", "free_energy_at_25_C_kJ_per_mol": {"ωB97M-V": -114.3, "PBE0-D3(BJ)": -104.2, "r²SCAN-D4": -120.5, "LC-ωPBE-D3(BJ)": -108.1, "CCSD(T)": -111.7, "ωB97M-V in C-PCM": -118.9}, "energy_without_thermal_terms_by_ωB97M-V_kJ_per_mol": -110.0}, "starts_in_the_search": 9516, "doubts": ["Some of these results are doubtful; see the notes after them."], "series": ["Si(SiH₃)(OH)R–H, in which what changes is the group R on the centre", "Si(SiH₃)(PH₂)(OH)–H with each etchant"], "structures_ang": {"the separate cluster": ["O -1.506 -0.118 1.108", "Si 0.086 -0.222 0.619", "Si 0.532 1.762 -0.550", "P 0.553 -2.002 -0.704", "H -1.890 -0.876 1.577", "H 0.977 -0.358 1.804", "H 1.969 1.801 -0.930", "H 0.224 2.951 0.287", "H -0.291 1.823 -1.787", "H -0.563 -1.811 -1.563", "H -0.093 -2.950 0.138"], "the reactants' complex": ["O 0.499 -0.382 -1.141", "Si 1.031 1.131 -0.694", "Si 0.044 2.809 -2.009", "P 0.609 1.455 1.520", "H 2.507 1.104 -0.848", "F -2.067 -1.920 1.775", "O 0.245 -1.853 2.413", "O -2.089 -0.783 -0.711", "O 1.585 -2.527 0.198", "H -0.480 -0.563 -1.033", "H -1.429 2.795 -1.801", "H 0.318 2.618 -3.459", "H 0.568 4.139 -1.596", "H 1.305 2.691 1.600", "H -0.678 2.032 1.356", "H 1.289 -3.356 -0.207", "H 0.486 -0.910 2.507", "H -1.070 -1.892 2.062", "H -2.521 -1.389 -1.333", "H -2.152 -1.222 0.165", "H 0.769 -2.165 1.619", "H 1.229 -1.811 -0.382"], "saddle 1": ["O 1.362 0.779 1.041", "Si -0.035 1.650 0.592", "Si -1.894 0.513 -0.293", "P -0.790 1.603 2.855", "H -0.015 3.139 0.583", "F 0.726 1.762 -1.138", "O 0.919 -1.896 1.325", "O 0.629 -2.295 -1.250", "O 1.331 -0.309 -2.449", "H 2.027 0.730 0.337", "H -2.038 -0.816 0.365", "H -1.891 0.267 -1.766", "H -3.135 1.281 0.014", "H -1.321 0.284 2.926", "H -2.052 2.213 2.612", "H 0.892 -0.280 -3.317", "H 1.120 -0.928 1.348", "H 1.701 -2.333 1.697", "H -0.311 -2.484 -1.404", "H 0.967 -1.243 -1.875", "H 0.738 -2.173 -0.251", "H 1.070 0.535 -1.951"], "intermediate 1": ["O 1.050 1.311 -0.047", "Si 0.912 -0.099 0.957", "Si 1.106 0.012 3.300", "P 0.330 -2.041 -0.096", "H 2.418 -0.396 0.772", "F -0.840 0.325 1.043", "O -0.492 1.523 -2.067", "O -0.122 -0.775 -3.183", "O -2.630 1.321 -0.657", "H 1.966 1.462 -0.327", "H -0.162 -0.058 4.083", "H 1.792 1.273 3.718", "H 1.975 -1.106 3.774", "H -0.737 -2.515 0.708", "H 1.332 -2.898 0.422", "H -2.100 0.895 0.059", "H 0.160 1.480 -1.264", "H -0.370 0.636 -2.566", "H -0.902 -1.120 -3.645", "H -0.011 -1.356 -2.397", "H -3.260 0.645 -0.952", "H -1.419 1.480 -1.632"], "saddle 2": ["O -0.468 1.665 -0.359", "Si -1.278 0.206 -0.633", "Si -1.248 -0.686 -2.799", "P -1.611 -1.116 1.186", "H 0.337 -0.540 -0.631", "F -2.820 0.929 -0.636", "O 1.149 -0.714 3.118", "O 2.074 2.321 0.355", "O 2.138 -0.296 0.681", "H 2.574 2.641 -0.412", "H -0.170 -0.039 -3.597", "H -0.928 -2.137 -2.707", "H -2.522 -0.545 -3.560", "H -1.189 -2.323 0.572", "H -3.004 -1.358 1.063", "H 0.209 -0.856 2.885", "H 1.822 -0.474 1.618", "H 1.430 -1.544 3.535", "H 1.149 2.185 0.029", "H -1.064 2.429 -0.302", "H 2.276 0.698 0.615", "H 1.143 -0.444 -0.023"], "the products' complex": ["O 0.034 0.706 -0.878", "Si -1.571 0.433 -1.036", "Si -2.672 1.447 0.771", "P -1.959 -1.760 -1.404", "H 0.248 -1.791 1.228", "F -2.084 1.178 -2.403", "O 1.927 -0.876 -1.745", "O 1.511 1.347 1.381", "O 3.492 -0.315 0.418", "H 0.918 1.222 0.605", "H -4.142 1.346 0.581", "H -2.294 0.736 2.018", "H -2.291 2.879 0.891", "H -3.370 -1.627 -1.292", "H -1.761 -2.108 -0.039", "H 2.548 -0.784 -0.977", "H 3.620 -1.044 1.044", "H 1.638 -1.802 -1.733", "H 1.752 2.286 1.364", "H 0.720 0.080 -1.275", "H 2.842 0.289 0.856", "H 0.895 -1.843 1.626"], "saddle 3": ["O -0.790 0.850 -0.164", "Si -0.755 -0.819 0.198", "Si 1.174 -1.707 1.213", "P -2.267 -2.193 -0.821", "H -1.622 -0.655 1.454", "F 0.241 -0.966 -1.440", "O 1.237 2.281 -0.903", "O 2.225 0.419 -2.076", "O -2.276 2.410 1.553", "H -1.330 1.371 0.478", "H 1.623 -2.977 0.570", "H 2.323 -0.757 1.109", "H 0.996 -2.001 2.665", "H -1.401 -3.200 -1.318", "H -2.664 -2.907 0.340", "H 1.479 -0.240 -1.859", "H 0.401 1.782 -0.603", "H 0.944 2.980 -1.511", "H 3.028 0.103 -1.627", "H 1.842 1.373 -1.544", "H -1.698 2.999 2.064", "H -2.708 1.855 2.222"], "intermediate 2": ["O -0.971 0.732 -0.420", "Si -1.023 -1.267 0.713", "Si 0.799 -0.319 1.847", "P -0.608 -2.058 -1.380", "H -2.371 -0.729 0.996", "F -1.151 -2.732 1.546", "O -1.843 2.719 1.253", "O 2.430 -0.835 -2.272", "O 1.292 1.601 -1.656", "H 1.858 2.073 -1.026", "H 1.302 -1.211 2.929", "H 1.922 -0.065 0.907", "H 0.415 0.978 2.466", "H -1.121 -3.366 -1.189", "H -1.764 -1.532 -2.008", "H -1.297 1.469 0.154", "H -1.422 2.540 2.109", "H -2.795 2.659 1.432", "H 1.630 -1.368 -2.080", "H 3.075 -1.118 -1.604", "H 1.783 0.769 -1.866", "H -0.139 1.061 -0.852"], "saddle 4": ["O 0.097 1.055 0.003", "Si -0.753 -0.369 -0.305", "Si -1.036 -1.070 -2.526", "P -0.994 -1.800 1.452", "H 0.772 -1.106 -0.540", "F -2.290 0.366 -0.089", "O -1.296 3.386 0.403", "O 2.241 1.140 1.614", "O 2.619 -1.209 0.703", "H 1.954 1.181 2.540", "H -0.056 -0.376 -3.411", "H -0.740 -2.528 -2.610", "H -2.390 -0.854 -3.113", "H -0.501 -2.956 0.794", "H -2.367 -2.119 1.288", "H -2.129 3.429 -0.092", "H 2.478 -1.901 1.375", "H -0.782 4.143 0.081", "H 1.407 1.205 1.071", "H -0.462 1.862 0.126", "H 2.575 -0.299 1.187", "H 1.651 -1.180 0.050"]}, "notes_on_the_results": {"doubts": ["For saddle 3: a further imaginary mode of 107i cm⁻¹ remained, though it was pushed along that mode and relaxed again."]}, "run_times": ["search by a learned potential (OrbMol-v2) plus a model of solvation, 4 runs (11 to 22 atoms): 25 to 1,329 s each on 16 vCPUs (AMD EPYC).", "convergence of saddles, with the descents to their ends, by B3LYP-D4 in C-PCM water, in PySCF, 6 runs (22 atoms): 335 to 695 s each on 8 vCPUs (AMD EPYC, Intel Xeon).", "relaxation of the lowest candidates by B3LYP-D4 in C-PCM water, in PySCF, 4 runs (22 atoms): 228 to 463 s each on 8 vCPUs (AMD EPYC, Intel Xeon).", "vibrations by B3LYP-D4 in C-PCM water, in PySCF, 8 runs (22 atoms): 313 to 585 s each on 16 vCPUs (AMD EPYC, Intel Xeon).", "relaxation of the lowest candidates by B3LYP-D4 in C-PCM water, in PySCF, 5 runs (2 to 11 atoms): 12 to 126 s each on 4 vCPUs (AMD EPYC).", "vibrations by B3LYP-D4 in C-PCM water, in PySCF, 5 runs (2 to 11 atoms): 4 to 178 s each on 4 vCPUs (AMD EPYC).", "search by a learned potential (OrbMol-v2) plus a model of solvation, 2 runs (2 atoms): 11 to 13 s each on 4 vCPUs (AMD EPYC).", "def2-TZVPD single points in PySCF, in four functionals in SMD water, and in ωB97M-V also in C-PCM and a vacuum, 13 runs (2 to 22 atoms): 5 to 761 s each on 4 vCPUs (AMD EPYC, Intel Xeon)."]}